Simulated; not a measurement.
{"formula": "CaAu8Al2", "space_group": "C2/m", "property": "electric field gradients and quadrupole couplings", "method": {"name": "r²SCAN", "program": "dft", "known_error": "These runs use's own PAW data, which differ from the ground state's."}, "notes": ["The gradients are for atoms at rest. Vzz is the tensor's principal value of largest size. A coupling is the size of eQVzz/h, for the isotope's tabulated quadrupole moment Q (Stone, IAEA, INDC(NDS)-0833, 2021). A site's number counts its element's sites in the structure's order.", "Spin–orbit coupling is left out, which can move the gradients at and beside Au. In our tests it moved some heavy elements' by next to nothing, and Bi's in Bi₂Se₃ by over half."], "caution": "Some of these results are doubtful; see the notes after them.", "structure": {"cell": {"a": 14.185, "b": 4.17, "c": 7.682, "beta": 116.83}, "sites": [["Ca", "2a", 0, 0, 0], ["Au", "4i", 0.1003, 0, 0.4742], ["Au", "4i", 0.1862, 0, 0.8945], ["Au", "4i", 0.3303, 0, 0.6922], ["Au", "4i", 0.4603, 0, 0.2699], ["Al", "4i", 0.2792, 0, 0.2912]], "relaxed_in": "r²SCAN", "starting_structure": "a calculated one from the Alexandria database"}, "values": {"sites": {"Ca": {"Vzz_1e21_V_per_m2": -1.72, "asymmetry": 0.17, "isotope": "43Ca", "quadrupole_coupling_size_MHz": 1.7, "highest_NQR_line_MHz": 0.362}, "Au1": {"Vzz_1e21_V_per_m2": 3.51, "asymmetry": 0.26, "Vzz_axis": "at 88° to its shortest bond (to Al)", "isotope": "197Au", "quadrupole_coupling_size_MHz": 46.4, "highest_NQR_line_MHz": 23.5}, "Au2": {"Vzz_1e21_V_per_m2": 14.3, "asymmetry": 0.02, "Vzz_axis": "at 55° to its shortest bond (to Al)", "isotope": "197Au", "quadrupole_coupling_size_MHz": 189, "highest_NQR_line_MHz": 94.3}, "Au3": {"Vzz_1e21_V_per_m2": 19.3, "asymmetry": 0.92, "Vzz_axis": "at 87° to its shortest bond (to Al)", "isotope": "197Au", "quadrupole_coupling_size_MHz": 255, "highest_NQR_line_MHz": 145}, "Au4": {"Vzz_1e21_V_per_m2": 21.2, "asymmetry": 0.39, "Vzz_axis": "at 67° to its shortest bond (to Al)", "isotope": "197Au", "quadrupole_coupling_size_MHz": 281, "highest_NQR_line_MHz": 144}, "Al": {"Vzz_1e21_V_per_m2": 1.08, "asymmetry": 0.94, "isotope": "27Al", "quadrupole_coupling_size_MHz": 3.84, "highest_NQR_line_MHz": 1.02}}}, "ground_state": {"method": "r²SCAN", "program": "dft", "energy_above_hull_meV_per_atom": 39, "magnetic_order": "none"}, "notes_on_the_results": {"notes": ["At Au1, a coarser mesh of k-points changes the gradient by 12%.", "By Löwdin's projections in the DFT code, Au2's d orbitals hold 9.66 electrons, and dxy + dx²−y² − (dxz + dyz)/2 − dz² is −0.03, with z along the axis of Vzz; Au3's d orbitals hold 9.67 electrons, and dxy + dx²−y² − (dxz + dyz)/2 − dz² is −0.05, with z along the axis of Vzz; Au4's d orbitals hold 9.71 electrons, and dxy + dx²−y² − (dxz + dyz)/2 − dz² is −0.05, with z along the axis of Vzz. These counts move charge from anions to cations, so they compare only between sites with like neighbours, and to about 0.03 electron. A positive imbalance makes Vzz more positive, but uneven p orbitals, which aren't counted, often outweigh it.", "The gradient at Au1, Au2, Au3 and Au4 is less sure than the known error says. Those of linear gold(I) were 11 to 38% too small, and those of square-planar gold(III) up to 1.9 mm/s off, most of all where the measured one is near zero.", "At Ca and Al, a coarser mesh of k-points may change the gradient by up to a quarter, or by 0.04 × 10²¹ V/m² where it is small.", "Where the asymmetry is near 1, Vzz's sign and axis say little."]}, "run_times": {"this_property": ["r²SCAN single point with electric field gradients (11 atoms, 960 k-points): 54 s on 16 vCPUs (Intel Xeon).", "r²SCAN single point with electric field gradients on a coarser k-mesh as a check (11 atoms, 480 k-points): 56 s on 4 vCPUs (Intel Xeon).", "r²SCAN single point (11 atoms, 480 k-points): 19 s on 16 vCPUs (AMD EPYC).", "Together these used 23 vCPU-minutes."]}}